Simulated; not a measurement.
{"title": "Co-reactant's ligand exchange, on hydroxylated rutile SnO₂(110), with 4.7 terminal OH and 4.7 bridging OH per nm²: first SnCl₄ binds at O–H and loses Cl as HCl; and in this step H₂O replaces the grafted group's Cl with OH, releasing HCl", "sort": "co-reactant's ligand exchange", "process": "Steps of this sort occur in a co-reactant's half-cycle of atomic layer deposition. These molecules and this surface are one of many combinations that were calculated for comparison, and need not be a working process.", "equation": "O–SnCl₃* + H₂O → O–SnCl₂(OH)* + HCl", "notation": "A star marks what is bound to the surface. The atoms before a grafted atom count the surface's hydrogens that its ligands have taken, and it may be bonded to more.", "surface": "hydroxylated rutile SnO₂(110), with 4.7 terminal OH and 4.7 bridging OH per nm², carrying the product of O–H* + SnCl₄ → O–SnCl₃* + HCl. Its Sn atom is bonded to one O and one OH of the face's own", "molecules": ["SnCl₄, tin tetrachloride", "H₂O, water", "HCl, hydrogen chloride"], "series": [{"series": "on several surfaces: first SnCl₄ binds at X–H and loses Cl as HCl; and in this step H₂O replaces the grafted group's Cl with OH, releasing HCl", "what_changes": "the surface", "here": "hydroxylated rutile SnO₂(110), with 4.7 terminal OH and 4.7 bridging OH per nm²"}, {"series": "on hydroxylated rutile SnO₂(110), with 4.7 terminal OH and 4.7 bridging OH per nm²: first SnL₄ binds at O–H and loses L as HL; and in this step H₂O replaces the grafted group's L with OH, releasing HL", "what_changes": "the ligand L", "here": "Cl"}], "method": {"slab": "The slab was cut from the bulk crystal, with 4 trilayers, of which the lowest 2 are held. Water was split on it, at places that were sought with the learned potential PET-MAD and ranked in r²SCAN+rVV10. Its back has the same ending, which is held too. The cell has r²SCAN+rVV10's own lattice constants. Binding on this face changes with the number of layers. On the bare slab, split water is bound about 0.1 eV (6%) more weakly than with five or six. For this record DFT relaxed all but the 90 held atoms of the slab's 183 (Sn₄₉H₂₃O₁₀₈Cl₃), in a periodic cell of 11.71 by 11.71 Å at 70° (1.29 nm²) that is 32.5 Å high.", "dft": "Plane-wave PAW DFT in our DFT code, with a cutoff of 540 eV (around which the plane waves fade out), the Γ point alone, Gaussian smearing of 0.01 eV and a dipole correction. Each gas is one molecule in a box, at the same cutoff. Structures were converged on r²SCAN+rVV10's own forces, to 0.03 eV/Å unless a doubt says otherwise, by our optimiser, in which a learned potential only chooses the next point. Each energy is then a single point with a search for lower electronic states, magnetic ones included. The values in HSE06-D3(BJ), rev-vdW-DF2, RPBE and ωB97M-V are such single points on r²SCAN+rVV10's structures, and not those methods' own minima or saddles. RPBE has no dispersion term, so can put a state that dispersion binds, as it does a large adsorbed molecule, far too high.", "search": "Paths were searched with the potential PET-MAD (PET-MAD-S 1.6, learned from r²SCAN without spin), with D3(BJ) added. From 10 choices of reacting atoms it relaxed 206 poses with the bonds half made, tried to climb from 34 of them to saddles, and drove the bonds from 20 other starts, and found 18 paths, repeats included. The choices were of these sorts: at the grafted Sn, with the molecule's hydrogen going straight to the Cl; at the grafted Sn, with the molecule's proton passed on by an OH bonded to two Sn; at the grafted Sn, with the molecule's proton passed on by an OH bonded to one Sn. A second learned potential made 152 further searches for saddles and relaxed 200 poses of the adsorbed gas. 6 of the lowest paths were then tried in DFT. The record gives one that runs downhill from the gas if there is one, and otherwise the lowest, preferring those without side reactions. Each saddle has a negative curvature in DFT, and was followed down on both sides. A lower path, or another reaction altogether, may exist. Any barrier between the gas and the path's start wasn't searched for in DFT.", "zero_point_terms": "They are harmonic, from the vibrations of 10 atoms at and around the reacting bonds, with all the others held. Each is for r²SCAN+rVV10's own states, and needn't suit a method whose value is between others.", "warnings": "The optimiser's points go through the program's interface for dynamics, which can warn of a trajectory's energy whenever the search jumps to an unrelated structure. A real change of electronic state at a given structure shows against its single point, and is then listed as a doubt."}, "known_errors": ["This sort of step missed our check against measurements. Against 4 measured apparent activation energies, of silanes with silica's OH and of water with Al–CH₃, with zero-point terms added, r²SCAN+rVV10 was off by 0.27 eV on average (31% of their mean size), and too low in 2. On the same structures the error was 0.26 eV (30%) in HSE06-D3(BJ), 0.28 eV (33%) in rev-vdW-DF2, 0.48 eV (56%) in RPBE. Of 5 differences over 0.3 eV between those cases, r²SCAN+rVV10 had the right sign in 3, and was off by 0.45 eV (55%) on average. One reference was measured in supercritical CO₂, and one is our slope through two measured rates. No barrier of a metal precursor, or on a nitride, was checked. As a rough test of energies, one molecule's ligand exchanges in r²SCAN+rVV10 released this share of a whole cycle's measured heat, which includes the film's condensation: 72% for Al₂O₃.", "In 97 random steps of this kind, searched with one potential, a second search with twice the tries found a path more than 0.1 eV lower, or one with no barrier, in 16, where barriers averaged 0.9 eV. Three slower ones hadn't ended, and neither search can find a mechanism that wasn't among its routes.", "On our structures, mostly of non-metals, VASP's single points repeated 133 of r²SCAN+rVV10's barriers to 0.008 eV on average (1% of their mean size), and 159 reaction energies to 0.012 eV (1%). A finer k-mesh moved such values by under 0.01 eV on average (under 1%), and by 0.17 eV at most.", "Energies are electronic ones, extrapolated to no smearing, with no zero-point, thermal or entropy terms and no spin–orbit coupling. They hold for this slab and coverage, and the slab's size wasn't varied for this case."], "reacting_bonds": {"site_and_mechanism": "at the grafted Sn, with the molecule's hydrogen going straight to the Cl", "bonds_to_form": ["H185–Cl181", "Sn180–O184"], "bonds_to_break": ["O184–H185"], "bonds_free_to_break_or_stay": ["Sn180–Cl181"]}, "outcome": "One saddle was found on the path. The path's largest rise is from the adsorbed complex to the products apart.", "values": [{"quantity": "barrier", "definition": "The energy of the saddle less that of the adsorbed complex. The path itself starts 0.03 eV above the latter, and no barrier between those two was calculated.", "eV": {"r²SCAN+rVV10": 0.8, "HSE06-D3(BJ)": 0.76, "rev-vdW-DF2": 0.74, "RPBE": 0.67, "ωB97M-V": 0.87}, "agreement": "The slab's 4 methods with dispersion span 0.13 eV, or 16% of r²SCAN+rVV10's value.", "zero_point_term_to_add_eV": {"r²SCAN+rVV10": -0.09}}, {"quantity": "saddle's energy from the gas", "definition": "The energy of the saddle less that of the reactants apart. It's negative where the saddle lies below the gas's level.", "eV": {"r²SCAN+rVV10": 0.0, "HSE06-D3(BJ)": 0.14, "rev-vdW-DF2": 0.11, "RPBE": 0.62, "ωB97M-V": 0.2}, "agreement": "The slab's 4 methods with dispersion span 0.20 eV.", "zero_point_term_to_add_eV": {"r²SCAN+rVV10": 0.04}}, {"quantity": "reverse barrier", "definition": "The energy of the saddle less that of the path's end.", "eV": {"r²SCAN+rVV10": 0.02, "HSE06-D3(BJ)": 0.05, "rev-vdW-DF2": 0.06, "RPBE": 0.16, "ωB97M-V": 0.08}, "agreement": "The slab's 4 methods with dispersion span 0.06 eV.", "zero_point_term_to_add_eV": {"r²SCAN+rVV10": 0.04}}, {"quantity": "largest rise", "definition": "Each method's own largest rise from one state to a later one, between the reactants and the products, among the states that it calculated. In r²SCAN+rVV10 it's from the adsorbed complex to the products apart.", "eV": {"r²SCAN+rVV10": 1.31, "HSE06-D3(BJ)": 1.23, "rev-vdW-DF2": 1.14, "RPBE": 0.67, "ωB97M-V": 1.22}, "agreement": "The slab's 4 methods with dispersion span 0.17 eV, or 13% of r²SCAN+rVV10's value.", "zero_point_term_to_add_eV": {"r²SCAN+rVV10": -0.18}}, {"quantity": "adsorption energy", "definition": "The energy of the adsorbed complex less that of the reactants apart. It's negative where the gas binds, before it reacts. Only places near the reacting sites were searched.", "eV": {"r²SCAN+rVV10": -0.8, "HSE06-D3(BJ)": -0.62, "rev-vdW-DF2": -0.63, "RPBE": -0.05, "ωB97M-V": -0.68}, "agreement": "The slab's 4 methods with dispersion agree on the sign, and span 0.18 eV, or 23% of r²SCAN+rVV10's value. RPBE, without dispersion, has the same sign as r²SCAN+rVV10.", "zero_point_term_to_add_eV": {"r²SCAN+rVV10": 0.13}}, {"quantity": "reaction energy", "definition": "The energy of the products apart less that of the reactants apart. It's negative where the step releases energy. The surface after was relaxed from this path's end, and may not be in its lowest form.", "eV": {"r²SCAN+rVV10": 0.51, "HSE06-D3(BJ)": 0.61, "rev-vdW-DF2": 0.51, "RPBE": 0.46, "ωB97M-V": 0.54}, "agreement": "The slab's 4 methods with dispersion agree on the sign, and span 0.10 eV, or 20% of r²SCAN+rVV10's value. RPBE, without dispersion, has the same sign as r²SCAN+rVV10.", "zero_point_term_to_add_eV": {"r²SCAN+rVV10": -0.06}}, {"quantity": "reaction energy to the lowest product found", "definition": "The same equation's energy, to the lowest product of a separate search over sites and conformers, which a learned potential proposed and DFT relaxed. No path to that product was calculated. This case's series take this value. Its route or site, before it relaxed: at the grafted Sn, with the molecule's proton passed on by an OH bonded to two Sn. In it O161 is bonded to H185, Sn150 and Sn147; Sn180 is bonded to O171, O184, O174, Cl181 and Cl183; O184 is bonded to H186 and Sn180; H185 is bonded to O161.", "eV": {"r²SCAN+rVV10": 0.3, "HSE06-D3(BJ)": 0.4, "rev-vdW-DF2": 0.33, "RPBE": 0.34, "ωB97M-V": 0.34}, "agreement": "The slab's 4 methods with dispersion agree on the sign, and span 0.10 eV, or 33% of r²SCAN+rVV10's value. RPBE, without dispersion, has the same sign as r²SCAN+rVV10."}, {"quantity": "reaction energy before anything leaves", "definition": "The energy of the path's end less that of the reactants apart.", "eV": {"r²SCAN+rVV10": -0.02, "HSE06-D3(BJ)": 0.09, "rev-vdW-DF2": 0.06, "RPBE": 0.46, "ωB97M-V": 0.12}, "agreement": "The slab's 4 methods with dispersion lie on both sides of zero, and span 0.14 eV.", "zero_point_term_to_add_eV": {"r²SCAN+rVV10": 0.0}}, {"quantity": "desorption energy of what leaves", "definition": "The energy of the products apart less that of the path's end. It includes the surface's relaxation afterwards, and no barrier to it was searched for.", "eV": {"r²SCAN+rVV10": 0.53, "HSE06-D3(BJ)": 0.52, "rev-vdW-DF2": 0.46, "RPBE": 0.0, "ωB97M-V": 0.42}, "agreement": "The slab's 4 methods with dispersion agree on the sign, and span 0.11 eV, or 21% of r²SCAN+rVV10's value.", "zero_point_term_to_add_eV": {"r²SCAN+rVV10": -0.05}}], "rate_constants": {"about": "log₁₀ of rates in s⁻¹ over one saddle at one site, by harmonic transition-state theory. Each takes its method's energies, and r²SCAN+rVV10's quantum vibrations of the atoms that the zero-point terms cover, with those under 50 cm⁻¹ raised to that. The spread is that of the methods with dispersion. It isn't the whole error, since tunnelling, other paths, anharmonic motion and the other atoms' entropy are left out. None is given where a barrier is too low for the theory, or from a molecule that the method binds by under 3kT. They haven't been checked against measurements, and aren't rates of growth or etching.", "tables": [{"of": "From the gas over the saddle. It's for a free site and an ideal gas at 1 Torr, and holds while adsorbed molecules mostly desorb again. None is given where they would mostly fill the site. The products lie above this saddle, so the whole step can be far slower.", "rates": [{"celsius": 100, "log10_per_second": {"r²SCAN+rVV10": 1.3, "HSE06-D3(BJ)": -0.6, "rev-vdW-DF2": -0.3, "RPBE": -7.1, "ωB97M-V": -1.4}, "spread_in_decades": 2.7}, {"celsius": 200, "log10_per_second": {"r²SCAN+rVV10": 1.2, "HSE06-D3(BJ)": -0.3, "rev-vdW-DF2": 0.0, "RPBE": -5.4, "ωB97M-V": -0.9}, "spread_in_decades": 2.1}, {"celsius": 300, "log10_per_second": {"r²SCAN+rVV10": 1.2, "HSE06-D3(BJ)": 0.0, "rev-vdW-DF2": 0.2, "RPBE": -4.3, "ωB97M-V": -0.5}, "spread_in_decades": 1.7}, {"celsius": 400, "log10_per_second": {"r²SCAN+rVV10": 1.2, "HSE06-D3(BJ)": 0.1, "rev-vdW-DF2": 0.3, "RPBE": -3.5, "ωB97M-V": -0.3}, "spread_in_decades": 1.5}]}, {"of": "From the adsorbed complex over the saddle. The molecule can desorb instead, so this doesn't rank gases by how readily they react. The products lie above this saddle, so the whole step can be far slower.", "rates": [{"celsius": 100, "log10_per_second": {"r²SCAN+rVV10": 2.9, "HSE06-D3(BJ)": 3.4, "rev-vdW-DF2": 3.7, "RPBE": null, "ωB97M-V": 1.9}, "spread_in_decades": 1.8}, {"celsius": 200, "log10_per_second": {"r²SCAN+rVV10": 4.9, "HSE06-D3(BJ)": 5.3, "rev-vdW-DF2": 5.6, "RPBE": null, "ωB97M-V": 4.2}, "spread_in_decades": 1.4}, {"celsius": 300, "log10_per_second": {"r²SCAN+rVV10": 6.2, "HSE06-D3(BJ)": 6.6, "rev-vdW-DF2": 6.7, "RPBE": null, "ωB97M-V": 5.6}, "spread_in_decades": 1.1}, {"celsius": 400, "log10_per_second": {"r²SCAN+rVV10": 7.1, "HSE06-D3(BJ)": 7.4, "rev-vdW-DF2": 7.6, "RPBE": null, "ωB97M-V": 6.6}, "spread_in_decades": 1.0}]}, {"of": "Backwards from the path's end over the saddle. The molecule can desorb instead, so this doesn't rank gases by how readily they react.", "rates": [{"celsius": 100, "log10_per_second": {"r²SCAN+rVV10": 10.8, "HSE06-D3(BJ)": 10.5, "rev-vdW-DF2": 10.4, "RPBE": null, "ωB97M-V": 10.1}, "spread_in_decades": 0.7}, {"celsius": 200, "log10_per_second": {"r²SCAN+rVV10": 11.0, "HSE06-D3(BJ)": 10.7, "rev-vdW-DF2": 10.7, "RPBE": null, "ωB97M-V": 10.4}, "spread_in_decades": 0.6}, {"celsius": 300, "log10_per_second": {"r²SCAN+rVV10": 11.1, "HSE06-D3(BJ)": 10.9, "rev-vdW-DF2": 10.8, "RPBE": null, "ωB97M-V": 10.6}, "spread_in_decades": 0.5}, {"celsius": 400, "log10_per_second": {"r²SCAN+rVV10": 11.1, "HSE06-D3(BJ)": 10.9, "rev-vdW-DF2": 10.9, "RPBE": null, "ωB97M-V": 10.7}, "spread_in_decades": 0.4}]}]}, "notes": ["The first path began above the adsorbed complex, and had its top at +0.28 eV from the reactants apart in r²SCAN+rVV10. So the potential also drove the step's bonds from that complex, and DFT tried the lowest of those paths. This record gives the second path. The first's last energy is +0.51 eV."], "states": {"about": "All of these are r²SCAN+rVV10's, unless a key names another method. An atom's number is its place in the cell, and a bonded neighbour is any atom within about 1.3 times the sum of the covalent radii, which at a saddle can be a mere contact. Energies count from the surface before the step, with any arriving gas far away. An imaginary wavenumber is from DFT's curvature along a direction that the optimiser's model gave, so its size is a lower limit. Stiff vibrations are the harmonic ones above 1300 cm⁻¹, of the atoms around the reacting bonds alone. A slab's gap and edges are those of the whole thin slab at its k-points, surface states and underside included, so they aren't the material's own. Where a molecule has no bound empty level, its LUMO is a state of its box. The dipole is the whole cell's, and is positive where its positive end is on top.", "in_order": [{"state": "the surface before the step", "is": "a minimum", "lengths_Å": {"Sn180–Cl181": 2.33}, "stiff_vibrations_per_cm": [3701], "bonded_neighbours_Å": {"Sn180": "O171 1.96, O174 2.24, Cl181 2.33, Cl183 2.36, Cl182 2.37", "Cl181": "Sn180 2.33"}, "bader_charges_e": {"Sn180": 2.27, "Cl181": -0.55}, "gap_eV": {"r²SCAN+rVV10": 1.9, "HSE06-D3(BJ)": 2.76}, "band_edges_from_the_vacuum_eV": {"r²SCAN+rVV10": {"highest_filled": -7.96, "lowest_empty": -6.05}, "HSE06-D3(BJ)": {"highest_filled": -8.62, "lowest_empty": -5.86}}, "dipole_e_Å": -0.61}, {"state": "the arriving gas", "is": "a molecule of H₂O", "lengths_Å": {"O184–H185": 0.96}, "stiff_vibrations_per_cm": [1642, 3811, 3913], "bonded_neighbours_Å": {"O184": "H185 0.96, H186 0.96", "H185": "O184 0.96"}, "bader_charges_e": {"O184": -1.13, "H185": 0.57}, "homo_lumo_gap_eV": {"r²SCAN+rVV10": 7.22, "HSE06-D3(BJ)": 7.97}}, {"state": "the adsorbed complex", "is": "a minimum off the path, the lowest that was found with the gas whole, which may lie at another site", "energy_eV": -0.8, "lengths_Å": {"O184–H185": 0.97, "O184–Sn180": 2.22, "H186–O159": 1.8}, "stiff_vibrations_per_cm": [1640, 3456, 3665, 3684], "bonded_neighbours_Å": {"O159": "H165 1.02, Sn149 2.12, Sn148 2.14", "Sn180": "O171 2.01, O174 2.22, O184 2.22, Cl183 2.36, Cl181 2.38, Cl182 2.43", "O184": "H185 0.97, H186 0.98, Sn180 2.22", "H185": "O184 0.97", "H186": "O184 0.98"}, "bader_charges_e": {"O159": -1.3, "Sn180": 2.36, "O184": -1.23, "H185": 0.63, "H186": 0.64, "sum over the atoms from the gas": 0.04}, "gap_eV": {"r²SCAN+rVV10": 1.44, "HSE06-D3(BJ)": 2.3}, "dipole_e_Å": -0.92}, {"state": "the path's start", "is": "a minimum", "energy_eV": -0.77, "lengths_Å": {"H185–Cl181": 2.65, "Sn180–O184": 2.23, "O184–H185": 0.97, "Sn180–Cl181": 2.39}}, {"state": "the saddle", "is": "a saddle", "energy_eV": 0.0, "lengths_Å": {"H185–Cl181": 1.75, "Sn180–O184": 2.12, "O184–H185": 1.08, "Sn180–Cl181": 3.51}, "angles_deg": {"O184–H185–Cl181": 161, "Sn180–Cl181–H185": 45, "H185–O184–Sn180": 102, "Cl181–Sn180–O184": 53}, "imaginary_wavenumber_per_cm": 36, "stiff_vibrations_per_cm": [1547, 1951, 2890, 3724], "bonded_neighbours_Å": {"Sn180": "O171 1.95, O174 2.08, O184 2.12, Cl183 2.35, Cl182 2.37", "Cl181": "none", "O184": "H186 0.97, H185 1.08, Sn180 2.12", "H185": "O184 1.08"}, "bader_charges_e": {"Sn180": 2.36, "Cl181": -0.7, "O184": -1.2, "H185": 0.6}, "gap_eV": {"r²SCAN+rVV10": 1.27, "HSE06-D3(BJ)": 2.04}, "dipole_e_Å": -0.59}, {"state": "the path's end", "is": "a minimum", "energy_eV": -0.02, "lengths_Å": {"H185–Cl181": 1.38, "Sn180–O184": 2.0, "O184–H185": 1.47, "Sn180–Cl181": 4.02}, "stiff_vibrations_per_cm": [1731, 3477, 3762], "bonded_neighbours_Å": {"Sn180": "O171 1.95, O184 2.00, O174 2.17, Cl182 2.36, Cl183 2.37", "Cl181": "H185 1.38", "O184": "H186 0.97, Sn180 2.00", "H185": "Cl181 1.38"}, "bader_charges_e": {"Sn180": 2.37, "Cl181": -0.52, "O184": -1.18, "H185": 0.46}, "gap_eV": {"r²SCAN+rVV10": 1.99, "HSE06-D3(BJ)": 2.86}, "dipole_e_Å": -0.5}, {"state": "the surface after the step", "is": "a minimum", "lengths_Å": {"Sn180–O184": 1.96}, "stiff_vibrations_per_cm": [3717, 3788], "bonded_neighbours_Å": {"Sn180": "O184 1.96, O171 1.96, O174 2.21, Cl182 2.37, Cl183 2.38", "O184": "H186 0.96, Sn180 1.96"}, "bader_charges_e": {"Sn180": 2.36, "O184": -1.18}, "gap_eV": {"r²SCAN+rVV10": 2.0, "HSE06-D3(BJ)": 2.89}, "band_edges_from_the_vacuum_eV": {"r²SCAN+rVV10": {"highest_filled": -7.85, "lowest_empty": -5.85}, "HSE06-D3(BJ)": {"highest_filled": -8.55, "lowest_empty": -5.66}}, "dipole_e_Å": -0.47}, {"state": "the leaving gas", "is": "a molecule of HCl", "lengths_Å": {"H185–Cl181": 1.28}, "stiff_vibrations_per_cm": [2970], "bonded_neighbours_Å": {"Cl181": "H185 1.28", "H185": "Cl181 1.28"}, "bader_charges_e": {"Cl181": -0.29, "H185": 0.29}, "homo_lumo_gap_eV": {"r²SCAN+rVV10": 7.77, "HSE06-D3(BJ)": 8.29}}]}, "structures": {"about": "Positions in Å of the reacting groups and the atoms that hold them, with the vacuum along +z. The slab is periodic in its plane, so two bonded atoms may be printed a cell apart. The minima and saddles are r²SCAN+rVV10's.", "the path's start": "O171 8.16 10.50 20.46; O174 5.93 8.56 20.54; Sn180 7.29 9.52 21.97; Cl181 6.35 7.90 23.45; Cl182 5.55 11.16 22.35; Cl183 8.91 10.38 23.47; O184 8.62 7.78 21.57; H185 8.68 7.24 22.37; H186 9.49 7.80 21.11", "the saddle": "O171 8.26 10.50 20.49; O174 5.91 8.47 20.54; Sn180 7.29 9.42 21.79; Cl181 5.79 6.33 22.50; Cl182 5.47 10.77 22.51; Cl183 8.55 9.78 23.74; O184 8.21 7.51 21.77; H185 7.39 6.87 22.04; H186 8.84 7.49 22.51", "the path's end": "O171 8.22 10.53 20.45; O174 5.94 8.50 20.54; Sn180 7.38 9.46 21.84; Cl181 5.65 5.86 22.33; Cl182 5.48 10.62 22.63; Cl183 8.85 10.17 23.56; O184 7.93 7.55 22.17; H185 6.83 6.58 22.30; H186 8.53 7.53 22.92"}, "run_times": ["search for the lowest product with the learned potential PET-MAD and D3(BJ), 2 runs (185 to 186 atoms): 625 to 882 s each on 16 vCPUs (AMD EPYC).", "first guesses at the step's saddles with the learned potential PET-MAD and D3(BJ), 2 runs (185 to 186 atoms): 468 to 766 s each on 16 vCPUs (AMD EPYC, Intel Xeon).", "relaxations with a learned potential, and not DFT, 3 runs (183 to 186 atoms): 33 to 66 s each on one shared H100.", "checks of the proposed structures with the learned potential PET-MAD and D3(BJ), 3 runs (185 to 186 atoms): 59 to 2,766 s each on 8 vCPUs (AMD EPYC).", "r²SCAN+rVV10 relaxation in our DFT code, with the learned potential PET-MAD choosing the steps, 17 runs (180 to 186 atoms): 55 to 181 s each on 16 vCPUs (AMD EPYC, AMD EPYC 9755, Intel Xeon).", "r²SCAN+rVV10 single point in our DFT code, with a search for lower electronic states, 23 runs (180 to 186 atoms): 78 to 259 s each on 16 vCPUs (AMD EPYC, AMD EPYC 9755, Intel Xeon).", "r²SCAN+rVV10 relaxation of a molecule in our DFT code, with the learned potential PET-MAD choosing the steps, 4 runs (2 to 5 atoms): 12 to 23 s each on 8 vCPUs (AMD EPYC, AMD EPYC 9755).", "r²SCAN+rVV10 single point of a molecule in our DFT code, with a search for lower electronic states, 4 runs (2 to 5 atoms): 15 to 26 s each on 8 vCPUs (AMD EPYC, AMD EPYC 9755).", "relaxations with the learned potential PET-MAD and D3(BJ), 2 runs (183 to 184 atoms): 123 to 159 s each on 16 vCPUs (Intel Xeon).", "search for the step's paths with the learned potential PET-MAD and D3(BJ) (186 atoms): 9,079 s on 16 vCPUs (AMD EPYC).", "searches for saddles and their ends with a learned potential, and not DFT, 3 runs (186 atoms): 27 to 614 s each on one shared H100.", "turning groups about their bonds, with no energies: 4 s on 4 vCPUs (AMD EPYC).", "r²SCAN+rVV10 search for saddles and their ends in our DFT code, with the learned potential PET-MAD choosing the steps, 2 runs (186 atoms): 843 to 3,022 s each on 16 vCPUs (AMD EPYC 9755, Intel Xeon).", "rev-vdW-DF2 single point in our DFT code, with a search for lower electronic states, 2 runs (183 to 184 atoms): 100 to 103 s each on 16 vCPUs (Intel Xeon).", "RPBE single point in our DFT code, with a search for lower electronic states, 2 runs (183 to 184 atoms): 59 to 63 s each on 16 vCPUs (AMD EPYC).", "HSE06-D3(BJ) single point in our DFT code, with a search for lower electronic states, 2 runs (183 to 184 atoms): 20 to 21 s each on one H100.", "ωB97M-V single point in our DFT code, with a search for lower electronic states, 2 runs (183 to 184 atoms): 39 to 48 s each on one H100.", "rev-vdW-DF2 single point of a molecule in our DFT code, with a search for lower electronic states, 3 runs (2 to 3 atoms): 11 to 31 s each on 8 vCPUs (AMD EPYC, AMD EPYC 9755).", "RPBE single point of a molecule in our DFT code, with a search for lower electronic states, 3 runs (2 to 3 atoms): 6 to 10 s each on 8 vCPUs (AMD EPYC, AMD EPYC 9755).", "HSE06-D3(BJ) single point of a molecule in our DFT code, with a search for lower electronic states, 3 runs (2 to 3 atoms): 12 to 22 s each on 8 vCPUs (AMD EPYC, AMD EPYC 9755).", "ωB97M-V single point of a molecule in our DFT code, with a search for lower electronic states, 3 runs (2 to 3 atoms): 34 to 49 s each on 8 vCPUs (AMD EPYC, AMD EPYC 9755).", "rev-vdW-DF2 single points on 4 structures in our DFT code, with a search for lower electronic states, 2 runs (186 atoms): 588 to 964 s each on 16 vCPUs (AMD EPYC 9755, Intel Xeon).", "RPBE single points on 4 structures in our DFT code, with a search for lower electronic states, 2 runs (186 atoms): 231 to 358 s each on 16 vCPUs (AMD EPYC, Intel Xeon 6975P-C).", "HSE06-D3(BJ) single points on 4 structures in our DFT code, with a search for lower electronic states, 2 runs (186 atoms): 74 to 81 s each on one H100.", "ωB97M-V single points on 4 structures in our DFT code, with a search for lower electronic states, 2 runs (186 atoms): 144 s each on one H100.", "r²SCAN+rVV10 force constants by finite differences in our DFT code, 8 runs (183 to 186 atoms): 423 to 2,469 s each on 16 vCPUs (AMD EPYC, AMD EPYC 9755, Intel Xeon).", "r²SCAN+rVV10 force constants by finite differences in our DFT code, 3 runs (2 to 3 atoms): 34 to 53 s each on 8 vCPUs (AMD EPYC, AMD EPYC 9755).", "search for paths from the adsorbed complex with the learned potential PET-MAD and D3(BJ) (186 atoms): 6,539 s on 8 vCPUs (AMD EPYC 9755).", "r²SCAN+rVV10 search for a saddle in our DFT code, with the learned potential PET-MAD choosing the steps (186 atoms): 195 s on 16 vCPUs (Intel Xeon 6975P-C)."]}